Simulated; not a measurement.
{"formula": "Ba4Ta2O9", "space_group": "P6_3/m", "property": "core-level binding energy in X-ray photoemission", "of": {"line": "Ta 4f7/2"}, "method": {"name": "HSE06 without the valence electrons' spin–orbit coupling, with a core electron taken out of one atom in a supercell of 90 atoms, and the valence electrons relaxed (ΔSCF)", "program": "dft", "known_error": "In our tests without moments, this calculation in HSE06 put 15 measured lines of elements past Ti too low by 0.4 to 2.8 eV, so only differences between one element's crystals should be set against measurements."}, "notes": ["The hole leaves the supercell charged. The DFT code adds 0.42 eV for its periodic images, with the electrons' permittivity of 3.4 to 3.8 that it gives in r²SCAN.", "Counted from the valence band's top, an energy tells as much of that top as of the atom's charge, and a spectrum that is counted from the Fermi level would lie higher.", "By the DFT code's own estimate, its PAW data for the atom with the hole could move these energies by up to 0.25 eV.", "The energies are the calculation's own, with no measured line to set their scale. In the supercell, the DFT code's search for a lower state of the electrons was off. Satellites, vibrations and surfaces are left out.", "The remaining notes are on the crystal's structure and ground state.", "In a wide-gap oxide of Ti, V, Nb, Ta, Mo or W, the gap in r²SCAN is typically 0 to 15% below the measured edge of absorption, by our tests."], "values": {"binding_energy_from_the_valence_band_top_eV": 22.27, "counted_from": "the valence band's top"}, "structure": {"cell": {"a": 6.095, "c": 16.527}, "sites": [["Ba", "2a", 0, 0, 0.25], ["Ba", "2b", 0, 0, 0], ["Ba", "4f", "1/3", "2/3", 0.1336], ["Ta", "4f", "1/3", "2/3", 0.6596], ["O", "6h", 0.4739, 0.046, 0.25], ["O", "12i", 0.1089, 0.3562, 0.6084]], "relaxed_in": "r²SCAN", "starting_structure": "a calculated one from the Materials Project"}, "ground_state": {"method": "r²SCAN", "program": "dft", "energy_above_hull_meV_per_atom": 0, "magnetic_order": "none"}, "notes_on_the_results": {"notes": ["The same calculation in plain r²SCAN gives 23.44 eV. Part of that difference is the core's own, and alike in all of the element's crystals."]}, "run_times": {"this_property": ["HSE06 single point (30 atoms, 12 k-points): 22 s on 16 vCPUs (AMD EPYC).", "r²SCAN DFPT permittivity and Born charges with their ground state (30 atoms, 32 k-points, 32-point k-mesh for the density and further k-points of its own for the field's response): 15 s on 16 vCPUs (AMD EPYC).", "pydefect, image-charge correction: 2 s on 4 vCPUs (AMD EPYC).", "HSE06 ΔSCF core-level binding energy from a ground state and a spin-polarised core-hole run (90 atoms, 4 k-points): 29 min on 32 vCPUs (AMD EPYC).", "r²SCAN single point (30 atoms, 12 k-points): 11 s on 4 vCPUs (AMD EPYC).", "r²SCAN ΔSCF core-level binding energy from a ground state and a spin-polarised core-hole run (90 atoms, 4 k-points): 69 s on 16 vCPUs (AMD EPYC).", "Together these used 16 vCPU-hours."]}}